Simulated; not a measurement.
{"formula": "Au(SeH)Se", "space_group": "C2/m", "property": "orbital make-up of the electronic states", "method": {"name": "r²SCAN+rVV10, with Löwdin's projections of the states", "program": "our DFT code", "known_error": "In our tests on 61 crystals, our DFT code and VASP agreed within 0.05 eV on a centre and 1 point on a share nine times in ten, but another choice of orbitals often changes a share by 10 to 60% of itself, and typically moves a centre by 0.1 eV, or by 0.3 for an early metal's d and 0.7 for a metal's p."}, "notes": ["Our DFT code projects the states on free atoms' orbitals, made orthogonal by Löwdin's method, and our own script averages over energy, so counts and shares are approximate.", "A shell's centre is the mean energy of the middle 80% of its filled states, over all its element's atoms, and its marks are the means around their 10% and 90% points. Its count includes its share of the bonds, so a formally empty shell has one too.", "Energies are from the Fermi level, and states are counted down to −12 eV, or −17 for Se 4p. A shell may have gaps between its marks, so its centre is a mean and needn't be a level. Weight in a distant band can pull a mark far out, and the centre too.", "Densities of states are of both spins, and are converged to about 5%, except beside narrow peaks and in dips. Those at the Fermi level are averaged over about 0.1 eV, so beside a steep edge they take in its tail.", "The rest of the states lies in shells that aren't named, such as most elements' outer s, or in no orbital, as between the atoms. Most metals' empty p shells aren't projected on, so their neighbours' counts and shares take in part of that weight.", "These states are calculated without spin–orbit coupling, which would split Au 5d and Se 4p."], "caution": "The crystal's structure or ground state is in some doubt; see the notes after the results.", "values": {"filled_shells": {"Au 5d": {"electrons_per_atom": 9.3, "centre_eV": -4.65, "lower_mark_eV": -6.3, "upper_mark_eV": -3.0}, "H 1s": {"electrons_per_atom": 0.7, "centre_eV": -5.45, "lower_mark_eV": -6.7, "upper_mark_eV": -3.0}, "Se 4p": {"electrons_per_atom": 4.4, "centre_eV": -3.13, "lower_mark_eV": -6.4, "upper_mark_eV": -0.7}}, "states_at_the_fermi_level_per_eV_per_atom": 0.043, "mean_states_per_eV_per_atom_in_ranges_from_the_fermi_level": {"−1.5 to 0 eV": 0.45, "−0.3 to 0 eV": 0.13, "0 to 0.3 eV": 0.031, "0 to 1.5 eV": 0.21}, "shares_at_the_fermi_level_percent": {"Se 4p": 84, "Au 5d": 12, "the rest": 3}, "states_at_the_fermi_level_per_eV_per_atom_of_its_element": {"Au 5d": 0.021, "H 1s": 0.001, "Se 4p": 0.072}}, "structure": {"cell": {"a": 12.367, "b": 3.694, "c": 7.534, "beta": 109.41}, "sites": [["Au", "4i", -0.0014, 0, 0.2645], ["H", "4i", 0.3638, 0, 0.8926], ["Se", "4i", 0.3578, 0, 0.6884], ["Se", "4i", 0.3582, 0, 0.2027]], "relaxed_in": "r²SCAN+rVV10", "starting_structure": "a calculated one, made by putting other elements into a structure from the Materials Project or the Crystallography Open Database and relaxing it with the learned potential PET-OMat"}, "ground_state": {"method": "r²SCAN+rVV10", "program": "our DFT code", "energy_above_hull_meV_per_atom": 35, "magnetic_order": "none"}, "notes_on_the_results": {"notes": ["Within 1.5 eV of the Fermi level the density of states, per eV and atom and averaged over about 0.1 eV, is highest (0.67) at −0.45 eV. Within 1.5 eV of the Fermi level it is lowest (0.025) at +0.05 eV.", "The remaining notes are on the crystal's structure and ground state.", "The crystal's relaxation moved far from the starting structure.", "The ground state's bands, in r²SCAN+rVV10, touch or overlap only slightly, and that functional can close a real gap."]}, "run_times": {"this_property": ["Our DFT code, r²SCAN+rVV10 single point with density of states (8 atoms, 256 k-points, 3,610-point k-mesh for the density of states): 46 s on 16 vCPUs (Intel Xeon)."]}}